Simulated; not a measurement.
{"formula": "SiP2", "space_group": "Pbam", "property": "point defect", "of": {"defect": "O on P's site", "site": ["P", "4g", 0.1709, 0.2959, 0]}, "method": {"name": "r²SCAN+rVV10 supercell at one k-point, searched from several starting structures in PBEsol, corrected for its size, and set against HSE06's band edges", "program": "VASP 6.6.1, with our DFT code for the band edges and the permittivity, and pydefect 0.10.1 for the correction", "known_error": "Twenty donors' levels were 0.15 eV from measured ones on average, but the seven deeper than 0.1 eV were 0.4 off and the worst 1.4; formation energies were 0.5 eV off for Schottky and Frenkel pairs, nearly all in halides, and a like calculation of neutral oxygen vacancies was 0.8 eV off."}, "notes": ["O₂ is taken as no richer than at 1000 K and 1 bar, and all else is at 0 K.", "Only the nearest neighbours are listed, so longer bonds may be left out.", "The remaining notes are on the crystal's structure and ground state.", "The gap in r²SCAN+rVV10 is typically 20 to 30% too narrow, by our tests."], "caution": "Some of these results are doubtful; see the notes after them.", "structure": {"cell": {"a": 9.917, "b": 14.535, "c": 3.439}, "sites": [["Si", "4g", 0.093, 0.1505, 0], ["Si", "4h", 0.1895, 0.7661, 0.5], ["P", "4g", 0.1709, 0.2959, 0], ["P", "4g", 0.2277, 0.5529, 0], ["P", "4h", 0.0422, 0.8849, 0.5], ["P", "4h", 0.1109, 0.6145, 0.5]], "relaxed_in": "r²SCAN+rVV10", "starting_structure": "a calculated one from the Materials Project"}, "values": {"host_band_gap_eV": 1.88, "stable_charges": [1, 0, -1], "transition_levels": [{"charges": "+1/0", "above_valence_band_eV": 1.01, "below_conduction_band_eV": 0.87}, {"charges": "0/-1", "above_valence_band_eV": 1.52, "below_conduction_band_eV": 0.36}], "formation_energy_with_fermi_level_at_valence_band_top_eV": {"+1": 1.52, "0": 2.53, "-1": 4.05}, "formation_energy_with_fermi_level_in_mid_gap_eV": 2.46, "growth_for_these_energies": {"favours_the_defect": "most", "chemical_potentials_from_elements_at_0_K_eV": {"O": -4.36, "P": 0.0}, "in_equilibrium_with": ["solid SiO₂ from the Materials Project"]}, "unpaired_electrons": {"+1": 0, "0": 1, "-1": 0}, "capture_of_a_carrier": {"charge_before": 0, "captures": "hole", "zero_phonon_line_eV": 1.01, "relaxation_energy_eV": 0.48, "mean_phonon_energy_meV": 26, "huang_rhys_factor": 18.4, "classical_barrier_to_nonradiative_capture_eV": 0.15, "emission_peak_if_radiative_eV": 0.53, "emission_width_at_300_K_eV": 0.39}}, "ground_state": {"method": "r²SCAN+rVV10", "program": "our DFT code", "energy_above_hull_meV_per_atom": 23, "magnetic_order": "none"}, "notes_on_the_results": {"notes": ["Charges from +1 to −1 were calculated, in a supercell of 72 atoms whose images lie 9.9 Å apart. There, at one mean-value k-point, away from Γ, VASP relaxed ten defect structures with PBEsol, and then, with r²SCAN+rVV10, the best at each charge that the defect held. A relaxation stops, often at its first step in the second functional, once it is predicted to gain under 4 meV more in the first or 8 meV in the second, and that gain is counted. One that runs out of steps may have up to 50 meV left. The size correction (after Kumagai and Oba) uses a static permittivity of 7.4 to 10.9 by axis. Of two sites it is on the one that is lowest at a charge of +1, by 0.01 eV in PBEsol. Its other charges were started only there, and on another site its levels may differ. Of the four sites that P has, only three were calculated.", "Aligned by the mean electrostatic potential, HSE06's valence-band top lies 0.30 eV below r²SCAN+rVV10's, and its conduction-band bottom 0.17 eV above r²SCAN+rVV10's, whose gap is 1.41 eV with the supercell's settings. Unless it is said below, a deep level stays put while those edges move, so its depth changes by that edge's shift.", "At a charge of +1, it has 3 Si at 1.85 to 1.87 Å, where P had 3 Si at 2.25 Å, and lies 0.8 Å off the site. At a charge of 0, with one unpaired electron and 47% of the atoms' spin on one Si, it has 2 Si at 1.68 Å, where P had 3 Si at 2.25 Å (of which 1 Si is now 2.76 Å away), and lies 0.9 Å off the site. At a charge of −1, it has 2 Si at 1.67 Å, where P had 3 Si at 2.25 Å (of which 1 Si is now 2.79 Å away), and lies 1.0 Å off the site.", "At a charge of 0 the defect can capture a hole from the valence-band top, which frees 1.01 eV. The atoms then move, by 5.4 amu^½ Å in mass-weighted distance, and give 0.48 eV to phonons, so the emission peaks at 0.53 eV. By the forces that set off that motion, the phonons' mean energy is 26 meV, and so the Huang–Rhys factor is 18. That makes the band 0.26 eV wide at half its height in the cold, and 0.39 eV at 300 K. The two states' parabolas cross 0.15 eV up, which is the classical barrier to capture without light. Any error in HSE06's gap passes into these energies. Stiff modes rule the phonons' mean energy, so the Huang–Rhys factor is a lower bound. In our tests in GaN, this method's emission peaks were 0.15 to 0.9 eV too low.", "It didn't settle on every site, so a lower one may have been missed.", "The remaining notes are on the crystal's structure and ground state.", "The crystal lies 23 meV per atom above another structure of this formula, a measured one (COD 8104412) in space group Pa-3, whose strongest bonds, judged by their lengths, form a three-dimensional network."]}, "run_times": {"this_property": ["Our DFT code, r²SCAN single point (24 atoms, 20 k-points): 10 s on 4 vCPUs (AMD EPYC).", "Our DFT code, r²SCAN single point (24 atoms, 84 k-points): 7 s on 16 vCPUs (AMD EPYC).", "Our DFT code, r²SCAN single point with band energies, 2 runs (24 atoms, 20 k-points): 8 s (bands at 24 k-points) and 10 s (bands at 43 k-points) on 16 vCPUs (AMD EPYC).", "Our DFT code, r²SCAN single point with band energies, 2 runs (24 atoms): 11 s (20 k-points, bands at 7 k-points) and 17 s (42 k-points, bands at 4 k-points) on 4 vCPUs.", "Our DFT code, HSE06 single point with band energies (24 atoms, 32 k-points, bands at 4 k-points): 3.3 min on 32 vCPUs (Intel Xeon).", "Our DFT code, r²SCAN DFPT Γ-point phonons, permittivity and Born charges with their ground state (24 atoms, 60 k-points, further k-points of its own for the field's response): 89 s on 16 vCPUs (AMD EPYC).", "pydefect, finite-size charge corrections, 11 runs: 2 s each on 4 vCPUs (AMD EPYC), summing to 22 s.", "Its runs, timed or not, include those on the perfect crystal, and any on an element, but not those behind its hull of competing phases."]}}